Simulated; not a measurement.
{"formula": "Ag2InGa3", "space_group": "R-3m", "property": "orbital make-up of the electronic states", "method": {"name": "r²SCAN, with Löwdin's projections of the states", "program": "our DFT code", "known_error": "In our tests on 61 crystals, our DFT code and VASP agreed within 0.05 eV on a centre and 1 point on a share nine times in ten, but another choice of orbitals often changes a share by 10 to 60% of itself, and typically moves a centre by 0.1 eV, or by 0.3 for an early metal's d and 0.7 for a metal's p."}, "notes": ["Our DFT code projects the states on free atoms' orbitals, made orthogonal by Löwdin's method, and our own script averages over energy, so counts and shares are approximate.", "A shell's centre is the mean energy of the middle 80% of its filled states, over all its element's atoms, and its marks are the means around their 10% and 90% points. Its count includes its share of the bonds, so a formally empty shell has one too.", "Energies are from the Fermi level, and states are counted down to −12 eV, or −17 for In 5s, In 5p, Ga 4s and Ga 4p. A shell may have gaps between its marks, so its centre is a mean and needn't be a level. Weight in a distant band can pull a mark far out, and the centre too.", "Densities of states are of both spins, and are converged to about 5%, except beside narrow peaks and in dips. Those at the Fermi level are averaged over about 0.1 eV, so beside a steep edge they take in its tail.", "The rest of the states lies in shells that aren't named, such as most elements' outer s, or in no orbital, as between the atoms. Most metals' empty p shells aren't projected on, so their neighbours' counts and shares take in part of that weight.", "These states are calculated without spin–orbit coupling, which would split In 5p."], "values": {"filled_shells": {"Ag 4d": {"electrons_per_atom": 9.8, "centre_eV": -5.35, "lower_mark_eV": -6.4, "upper_mark_eV": -4.2}, "In 5s": {"electrons_per_atom": 1.2, "centre_eV": -5.25, "lower_mark_eV": -9.6, "upper_mark_eV": -1.0}, "In 5p": {"electrons_per_atom": 1.9, "centre_eV": -4.27, "lower_mark_eV": -8.9, "upper_mark_eV": -0.8}, "Ga 4s": {"electrons_per_atom": 1.3, "centre_eV": -5.6, "lower_mark_eV": -9.8, "upper_mark_eV": -1.1}, "Ga 4p": {"electrons_per_atom": 2.0, "centre_eV": -4.09, "lower_mark_eV": -8.6, "upper_mark_eV": -0.7}}, "states_at_the_fermi_level_per_eV_per_atom": 0.32, "mean_states_per_eV_per_atom_in_ranges_from_the_fermi_level": {"−1.5 to 0 eV": 0.31, "−0.3 to 0 eV": 0.33, "0 to 0.3 eV": 0.33, "0 to 1.5 eV": 0.38}, "shares_at_the_fermi_level_percent": {"Ga 4p": 44, "Ga 4s": 20, "In 5p": 12, "Ag 4d": 6, "In 5s": 6, "the rest": 13}, "states_at_the_fermi_level_per_eV_per_atom_of_its_element": {"Ag 4d": 0.059, "In 5s": 0.11, "In 5p": 0.23, "Ga 4s": 0.13, "Ga 4p": 0.28}}, "structure": {"cell": {"a": 6.319, "c": 19.738}, "sites": [["Ag", "3a", 0, 0, 0], ["Ag", "9e", 0.5, 0, 0], ["In", "6c", 0, 0, 0.2164], ["Ga", "18h", 0.1555, 0.8445, 0.5581]], "relaxed_in": "r²SCAN", "starting_structure": "a calculated one from the Alexandria database"}, "ground_state": {"method": "r²SCAN", "program": "our DFT code", "energy_above_hull_meV_per_atom": 134, "magnetic_order": "none"}, "notes_on_the_results": {"notes": ["Within 1.5 eV of the Fermi level the density of states, per eV and atom and averaged over about 0.1 eV, is highest (0.46) at the upper end of that range. Within 1.5 eV of the Fermi level it is lowest (0.28) at −0.70 eV."]}, "run_times": {"this_property": ["Our DFT code, r²SCAN single point with density of states (12 atoms, 7×7×7 k-mesh, 13×13×13 k-mesh for the density of states): 38 s on 16 vCPUs (Intel Xeon)."]}}